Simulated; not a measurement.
{"formula": "Y3SeO7", "space_group": "C222_1", "property": "surface energy and work function", "of": {"face": "(2 0 1)", "terminations": ["O, with Se at 0.30 Å beneath it as cut", "O, with Y at 0.33 Å beneath it as cut"]}, "method": {"name": "r²SCAN on a slab", "program": "dft", "known_error": "In our r²SCAN tests, work functions were 0.2 eV too low on average and up to 0.7 (37 faces of 16 crystals), and five elements' mean surface energies within 21% of measurement; compounds' are untested."}, "notes": ["The surface stress is rough: in our test on one face of a metal, it went from 0.8 to 1.9 N/m with the mesh and the thickness.", "The cut parts a slightly buckled plane of atoms, and a face that ends in the whole plane can have very different values.", "The cut breaks 19.8 Y–O (2.20 to 2.97 Å) and 4.7 Se–O (1.93 to 2.06 Å) bonds per nm², for the two new faces together.", "The slab's two sides differ, so its energy and stress are their means, and any pair of numbers is in the order of the terminations.", "The slab is bare and stoichiometric. A learned potential (PET-OMat) chose its cut and starting positions, from which r²SCAN relaxed it, with its middle held. A reconstruction may have been missed, and no other thickness was tried."], "caution": "Some of these results are doubtful; see the notes after them.", "structure": {"cell": {"a": 7.458, "b": 10.37, "c": 7.379}, "sites": [["Y", "4a", 0.0365, 0, 0], ["Y", "8c", 0.235, 0.2668, 0.7547], ["Se", "4a", 0.5087, 0, 0], ["O", "4b", 0, 0.1301, 0.25], ["O", "4b", 0, 0.5545, 0.25], ["O", "4b", 0, 0.8608, 0.25], ["O", "8c", 0.1772, 0.3777, 0.0316], ["O", "8c", 0.2027, 0.3735, 0.4788]], "relaxed_in": "r²SCAN", "starting_structure": "a calculated one from the Alexandria database", "slab": {"atoms": 88, "thickness_A": 13.3, "surface_cell": {"a": 9.76, "b": 9.76, "gamma": 64.2}}}, "values": {"mean_surface_energy_J_per_m2": null, "work_function_eV": null, "mean_tensile_surface_stress_averaged_over_directions_N_per_m": 0.5, "outer_atoms_move_out_from_slab_middle_A": [{"O": -0.35}, {"O": 0.32}]}, "ground_state": {"method": "r²SCAN", "program": "dft", "energy_above_hull_meV_per_atom": 118, "magnetic_order": "none"}, "notes_on_the_results": {"notes": ["Relaxed in a learned potential, the crystal would itself distort in this face's cell. That may have lowered the surface energy by up to 0.12 J/m², so it isn't given as a value. The slab's free planes may have distorted too, so its other values are less sure.", "The crystal has next to no gap, but the slab has one of 0.23 eV, and its Fermi level is taken at the middle of that. So its levels are unreliable, and aren't given as values.", "Relaxing moves O atoms by up to 1.7 Å, so the values are of a face that has rearranged, and may no longer end as it was cut.", "Another cut of this face, which the learned potential puts about as low or lower, wasn't calculated to the end or failed a check.", "The remaining notes are on the crystal's structure and ground state.", "The ground state's Fermi level lies about 0.7 eV above a gap of about 0.9 eV, with 2 electrons between them for every 22 atoms, and about 1.1 eV below a gap of about 1.9 eV, with 2 holes between them for every 22 atoms."]}, "run_times": {"this_property": ["The learned potential PET-OMat, first guess at the structure, which DFT may not use (22 atoms): 10 s on 4 vCPUs (AMD EPYC).", "The learned potential PET-OMat, screening and relaxations of candidate slabs, 4 runs: from 3.3 min (at most 112 atoms, 1 face) to 12 min (at most 112 atoms, 13 faces) on 16 vCPUs (AMD EPYC), summing to 22 min.", "r²SCAN relaxation in a fixed cell, 3 runs (88 atoms, 16 k-points, cell with vacuum): from 3.4 min (10 steps) to 11 min (14 steps) on 16 vCPUs (Intel Xeon), summing to 22 min.", "r²SCAN single point, 5 runs: from 1.8 min (22 atoms, 720 k-points) to 5.6 min (88 atoms, 36 k-points, cell with vacuum) on 16 vCPUs (Intel Xeon), summing to 19 min.", "r²SCAN single point with band energies, 3 runs (88 atoms, 36 k-points, cell with vacuum): from 2.2 min (bands at 14 k-points) to 5.5 min (bands at 12 k-points) on 16 vCPUs, summing to 10 min.", "Together these used 20 vCPU-hours.", "These runs were for 3 cuts of its faces together."]}}